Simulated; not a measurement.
{"formula": "YIn2", "space_group": "Imma", "property": "optical response and colour of a metal", "method": {"name": "r²SCAN", "program": "dft", "known_error": "In our tests on 21 metals, its reflectance near 633 nm missed the measured one by 4 percentage points in the median, but by 19 to 28 in copper, TiN and AuAl₂, and in an earlier test by 38 in VN."}, "notes": ["The spectrum is that of independent particles, without local fields or spin–orbit coupling. The free electrons' damping isn't calculated, but taken as 0.1 eV. The transitions between bands are smeared by 0.1 eV, and their lifetimes, which would smooth peaks and dips, are left out.", "A reflectance is a flat surface's at normal incidence, and the colour is that of its mirror reflection in daylight. They and ε are means over polarisations. The film is free-standing and has that mean ε, and the sunlight is AM1.5G. The sphere is far smaller than the wavelength, and a value for a range is a mean over photon energy. The dip is the lowest clear local minimum from 390 to 750 nm, and its place is only rough.", "The lowest plasmon is taken as the first energy at which ε₁ rises through zero with an ε₂ under 2, or under 5 if that zero is sharp. The strongest peak of energy loss can lie far higher. Over 8 eV ε₁ often grazes zero, so the plasmon can be many eV wide, and another zero could have counted. Its energy hasn't been tested against measurement."], "caution": "The crystal's structure or ground state is in some doubt; see the notes after the results.", "values": {"unscreened_plasma_energy_of_free_electrons_eV": 4.0, "least_unscreened_plasma_energy_over_polarisations_eV": 3.62, "polarisation_of_plasmon_and_onset": "along b", "lowest_plasmon_eV": 12.47, "interband_onset_eV": null, "reflectance_percent": {"450 nm": 58, "550 nm": 56, "633 nm": 52, "650 nm": 51}, "permittivity_at_633_nm": {"ε1": 6.2, "ε2": 23}, "dip_in_reflectance": {"wavelength_nm": 740, "reflectance_percent": 50}, "interband_ε2": {"0.5 eV": 50, "0.75 eV": 37, "1 eV": 29, "1.25 eV": 22, "1.5 eV": 20, "2 eV": 24, "3 eV": 16, "5 eV": 7.2}, "colour_CIELAB": {"L*": 79, "a*": -2, "b*": -2, "C*": 3}, "sunlight_absorbed_by_an_opaque_piece_percent": 43, "daylight_through_a_10_nm_film_percent": 19, "width_of_hyperbolic_range_eV": 0.0, "absorption_of_a_small_sphere_in_water_um2_per_um3": {"400 to 700 nm": 12, "700 to 1350 nm": 6.0}, "mean_interband_ε2_from_800_to_2500_nm": 30}, "structure": {"cell": {"a": 4.624, "b": 7.341, "c": 9.06}, "sites": [["Y", "4e", 0, 0.25, 0.0606], ["In", "8h", 0, 0.0446, 0.6573]], "relaxed_in": "r²SCAN", "starting_structure": "a calculated one from the Alexandria database"}, "ground_state": {"method": "r²SCAN", "program": "dft", "energy_above_hull_meV_per_atom": 30, "magnetic_order": "none"}, "notes_on_the_results": {"notes": ["The free electrons' plasma energy is 4.00 eV (3.6 along a, 4.4 along b and 3.9 along c). The plasmon is given for light polarised along b, where the crystal conducts best. That polarisation's ε₁ first rises through zero at 1.44 eV, but with an ε₂ of 17 that is too damped to count as a plasmon. The lowest zero that is sharp, or has little loss, is the plasmon at 12.47 eV.", "For light polarised along b, the ε₂ of the transitions between bands is already over 1 at 0.3 eV, the lowest energy that is looked at, so no onset is given. A clear window, in which it stays under 1 just above the plasmon, is looked for only where the plasmon lies under 5 eV.", "At 633 nm, by axis, ε is 5.4 + 19i along a, 11 + 18i along b and 2.6 + 32i along c. Depending on the polarisation, it reflects 49% along a, 47% along b and 60% along c, a contrast of 13 points.", "The absorption of a small sphere of it in water has no strong, clear peak between 0.5 and 5 eV, but rises to 68 μm² per μm³ by 5 eV. The sphere's plasmon needs ε₁ near −3.5 and a small ε₂.", "From 2.02 eV to 2.84 eV, ε₁ is negative for one polarisation and positive for another, and that is the widest of several such stretches. But to count as hyperbolic it has to be larger in size than ε₂ in both, and no such range is 0.05 eV wide. Within that stretch it comes nearest at 2.32 eV, where ε is 5.7 + 20i along a, 3.7 + 23i along b and −9.3 + 26i along c.", "The remaining notes are on the crystal's structure and ground state.", "Another structure of this formula, one built by analogy with a form of LuIn₂, in space group Cmmm, lies 13 meV per atom below the crystal."]}, "run_times": {"this_property": ["r²SCAN single point with independent-particle optics (6 atoms, 500 k-points, 250-point k-mesh for the optics, 91 bands, k·p interpolation between the k-points): 90 s on 4 vCPUs (Intel Xeon)."]}}